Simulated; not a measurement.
{"formula": "Sr2CoO4", "space_group": "Cmce", "property": "orbital make-up of the electronic states", "method": {"name": "r²SCAN+U (U = 2.3 eV on Co), with Löwdin's projections of the states", "program": "our DFT code", "known_error": "In our tests on eleven compounds of Cr to Ni, VASP's U, which acts on other orbitals than our DFT code's, gave the d states 1 to 9 points more of the valence edge, in one made the lowest empty state another band's, and moved the d states' centre up by up to 0.4 eV and the anion's p down by up to 0.6 in the five where those were compared, while another choice of orbitals often changes a share by 10 to 60% of itself."}, "notes": ["Our DFT code projects the states on free atoms' orbitals, made orthogonal by Löwdin's method, and our own script averages over energy, so counts and shares are approximate.", "A shell's centre is the mean energy of the middle 80% of its filled states, over all its element's atoms, and its marks are the means around their 10% and 90% points. Its count includes its share of the bonds, so a formally empty shell has one too.", "What a shell has below the lowest energy that is counted, as in the 2s bands of N, O and F, is left out, so its count can be short.", "Energies are from the valence-band top, and states are counted down to −12 eV. A shell may have gaps between its marks, so its centre is a mean and needn't be a level. Weight in a distant band can pull a mark far out, and the centre too.", "The U lowers the filled states of the shell that it acts on and raises the empty ones, so these figures depend on its size.", "The shares of the highest filled and the lowest empty state are means over any states that are degenerate with them. Those within 0.3 eV can differ, since a flatter band nearby can outweigh that state.", "The rest of the states lies in shells that aren't named, such as most elements' outer s, or in no orbital, as between the atoms. Most metals' empty p shells aren't projected on, so their neighbours' counts and shares take in part of that weight.", "The empty d shell of Sr is projected on for the shares, and not for the counts.", "The d shell of Sr is wide enough to take in part of the neighbours' states, so its weight in the filled states can be too high.", "The remaining notes are on the crystal's structure and ground state.", "In our tests on oxides, the gap in r²SCAN with a U missed measured ones by 0.5 eV on average, and was about as often too wide as too narrow.", "r²SCAN+U can choose the wrong magnetic order, or give one to a crystal that really has none."], "caution": "The crystal's structure or ground state is in some doubt; see the notes after the results.", "structure": {"cell": {"a": 12.538, "b": 5.415, "c": 5.415}, "sites": [["Sr", "8d", 0.3552, 0, 0], ["Co", "4a", 0, 0, 0], ["O", "8d", 0.1585, 0, 0], ["O", "8f", 0, 0.2301, 0.2301]], "relaxed_in": "r²SCAN+U (U = 2.3 eV on Co)", "starting_structure": "a calculated one from the Alexandria database"}, "values": {"filled_shells": {"Co 3d": {"electrons_per_atom": 6.8, "centre_eV": -4.78, "lower_mark_eV": -6.9, "upper_mark_eV": -1.6}, "O 2p": {"electrons_per_atom": 5.1, "centre_eV": -2.01, "lower_mark_eV": -4.9, "upper_mark_eV": -0.5}}, "shares_within_0.3_eV_of_the_valence_band_top_percent": {"O 2p": 85, "Co 3d": 11, "Sr 4d": 2, "the rest": 3}, "shares_within_0.3_eV_of_the_conduction_band_bottom_percent": {"Co 3d": 55, "O 2p": 40, "Sr 4d": 2, "the rest": 2}, "shares_of_the_highest_filled_state_percent": {"O 2p": 78, "Co 3d": 17, "Sr 4d": 1, "the rest": 4}, "shares_of_the_lowest_empty_state_percent": {"O 2p": 49, "Co 3d": 49, "Sr 4d": 1}, "other_spins_edge_below_the_valence_band_top_eV": 0.12, "other_spins_edge_above_the_conduction_band_bottom_eV": 0.22, "top_and_bottom_have_opposite_spins": true}, "ground_state": {"method": "r²SCAN+U", "program": "our DFT code", "energy_above_hull_meV_per_atom": 0, "magnetic_order": "ferromagnetic", "kind_of_order_is_decided_in_this_method": false}, "notes_on_the_results": {"notes": ["The remaining notes are on the crystal's structure and ground state.", "The crystal's relaxation began in space group P-1 with 28 atoms in the primitive cell, and ended within 0.03 Å of the higher symmetry of space group Cmce.", "The magnetic order is undecided, since the lowest states are too close to rank with confidence.", "The electrons with a U may settle in several states, and this is the lowest that a search found in this cell."]}, "run_times": {"this_property": ["Our DFT code, r²SCAN+U single point with density of states, 2 runs (28 atoms, 90 k-points, 540-point k-mesh for the density of states, spin-polarised): 4.5 to 4.9 min each on 16 vCPUs (Intel Xeon).", "Of these, the runs added for the analysis of the shells (methods run: r²SCAN+U) used 72 vCPU-minutes.", "Of these, the runs added for the analysis of the band edges (methods run: r²SCAN+U) used 78 vCPU-minutes.", "A calculation may also rest on runs that weren't added for it."]}}